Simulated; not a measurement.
{"title": "H* + H* → H₂(g), at an atom of a step's edge and a top atom bonded to it (Si–H and C–H) on H-covered 4H-SiC(000-1) with bilayer steps", "sort": "recombinative desorption", "process": "epitaxy on 4H-SiC from the vapour, or its doping, pretreatment or contamination", "equation": "H* + H* → H₂(g)", "surface": "H-covered 4H-SiC(000-1) with bilayer steps: the face that ends in C, with a strip of the top bilayer, four zigzag chains wide, that runs along ⟨11-20⟩ and repeats every eight. The slab is two atomic layers thinner between the strips. The site is at the edge that ends in atoms with one dangling bond each. At the other edge, a top atom of Si is bonded to the lower terrace, and one of C bears two H. The terraces are far narrower than an off-axis wafer's, and only one of the polytype's two sorts of bilayer is on top. Each dangling bond bears H. The site is an atom of a step's edge and a top atom bonded to it (Si and C), which each bear H. In the equation, * marks a group on the surface.", "series": [{"series": "recombinative desorption, as the site changes (reaction: H* + H* → H₂(g); crystal: 4H-SiC; face: (000-1) with bilayer steps; cover of the other sites: H)", "what_changes": "the site", "here": "at an atom of a step's edge and a top atom bonded to it (Si–H and C–H)"}, {"series": "recombinative desorption, as the face changes (reaction: H* + H* → H₂(g); crystal: 4H-SiC; cover of the other sites: H; site: an atom of a step's edge and a top atom bonded to it)", "what_changes": "the face", "here": "(000-1) with bilayer steps, at an atom of a step's edge and a top atom bonded to it (Si–H and C–H)"}, {"series": "recombinative desorption, as the reaction changes (crystal: 4H-SiC; face: (000-1) with bilayer steps; cover of the other sites: H; site: an atom of a step's edge and a top atom bonded to it)", "what_changes": "the reaction", "here": "H* + H* → H₂(g), at an atom of a step's edge and a top atom bonded to it (Si–H and C–H)"}], "method": {"slab": "The slab has 6 atomic layers, and was built at the bulk's r²SCAN+rVV10 lattice constants. Its lowest two layers are held, as is the underside's ending of H. The top's reconstruction and cover were chosen, and weren't tested against others. For this record DFT relaxed all but the 96 held atoms of the slab's 232 (Si₈₀C₈₀H₇₂), in a periodic cell of 12.30 by 21.30 Å at 90° (2.62 nm²) that is 20 Å high.", "dft": "Plane-wave PAW DFT in our DFT code, with a cutoff of 510 eV (around which the plane waves fade out), the single k-point (0.25, 0.25), Gaussian smearing of 0.02 eV and a dipole correction. Each gas is one molecule in a box, at the same cutoff. Structures were converged on r²SCAN+rVV10's own forces, to 0.03 eV/Å unless a doubt says otherwise, by our optimiser, in which a learned potential only chooses the next point. Each energy is then a single point with a search for lower electronic states, magnetic ones included. The values in HSE06-D3(BJ), rev-vdW-DF2, RPBE and ωB97M-V are such single points on r²SCAN+rVV10's structures, and not those methods' own minima or saddles. RPBE has no dispersion term, so can put a state that dispersion binds, as it does a large adsorbed molecule, far too high.", "search": "Paths were searched with the potential PET-MAD (PET-MAD-S 1.6, learned from r²SCAN without spin), with D3(BJ) added. From 3 choices of reacting atoms it relaxed 95 poses with the bonds half made, tried to climb from 3 of them to saddles, and drove the bonds from 10 other starts, and found 12 paths, repeats included. One of the lowest paths was then tried in DFT. Each saddle has a negative curvature in DFT, and was followed down on both sides. A lower path, or another reaction altogether, may exist.", "zero_point_terms": "They are harmonic, from the vibrations of 10 atoms at and around the reacting bonds, with all the others held. Each is for r²SCAN+rVV10's own states, and needn't suit a method whose value is between others."}, "known_errors": ["This sort of step missed our check against measurements. Against 6 measured barriers to the desorption of H₂ from Si, Ge and diamond, and of HCl and HBr from Ge, with zero-point terms added and the lowest of our mechanisms for each, r²SCAN+rVV10 was off by 0.33 eV on average (15% of their mean size), and too high in 4. On the same structures the error was 0.34 eV (15%) in HSE06-D3(BJ), 0.43 eV (19%) in rev-vdW-DF2, 0.49 eV (21%) in RPBE. Of 8 differences over 0.3 eV between those cases, r²SCAN+rVV10 had the right sign in 8, and was off by 0.63 eV (39%) on average. Most of the references rest on desorption peaks with an assumed prefactor, and are uncertain by about 15%. The largest misses, on diamond, are each for one mechanism. ", "In 94 random steps of this kind, a second search with two to four times the tries found a path more than 0.1 eV lower, or one with no barrier, in 6, where barriers averaged 1.0 eV. Six slower ones hadn't ended, and neither search can find a mechanism that wasn't among its routes.", "On our structures, mostly of non-metals, VASP's single points repeated 133 of r²SCAN+rVV10's barriers to 0.008 eV on average (1% of their mean size), and 159 reaction energies to 0.012 eV (1%). A finer k-mesh moved such values by under 0.01 eV on average (under 1%), and by 0.17 eV at most.", "Energies are electronic ones, extrapolated to no smearing, with no zero-point, thermal or entropy terms and no spin–orbit coupling. They hold for this slab and coverage, and the slab's size wasn't varied for this case."], "reacting_bonds": {"site_and_mechanism": "the two groups join and leave", "bonds_to_form": ["H231–H232"], "bonds_to_break": ["Si19–H231", "C2–H232"], "pairs_that_the_search_drew_together": ["C2–H231"]}, "outcome": "One saddle was found on the path.", "values": [{"quantity": "barrier", "definition": "The energy of the saddle less that of the surface before the step.", "eV": {"r²SCAN+rVV10": 3.41, "HSE06-D3(BJ)": 3.45, "rev-vdW-DF2": 3.31, "RPBE": 3.29, "ωB97M-V": 3.64}, "agreement": "The slab's 4 methods with dispersion span 0.33 eV, or 10% of r²SCAN+rVV10's value.", "zero_point_term_to_add_eV": {"r²SCAN+rVV10": -0.15}}, {"quantity": "reverse barrier", "definition": "The energy of the saddle less that of the path's end.", "eV": {"r²SCAN+rVV10": 0.55, "HSE06-D3(BJ)": 0.53, "rev-vdW-DF2": 0.63, "RPBE": 0.71, "ωB97M-V": 0.7}, "agreement": "The slab's 4 methods with dispersion span 0.17 eV, or 31% of r²SCAN+rVV10's value.", "zero_point_term_to_add_eV": {"r²SCAN+rVV10": 0.04}}, {"quantity": "reaction energy", "definition": "The energy of the products apart less that of the surface before the step. It's negative where the step releases energy. The surface after is the lowest of 2 relaxed forms.", "eV": {"r²SCAN+rVV10": 2.94, "HSE06-D3(BJ)": 3.04, "rev-vdW-DF2": 2.76, "RPBE": 2.53, "ωB97M-V": 3.06}, "agreement": "The slab's 4 methods with dispersion agree on the sign, and span 0.30 eV, or 10% of r²SCAN+rVV10's value. RPBE, without dispersion, has the same sign as r²SCAN+rVV10.", "zero_point_term_to_add_eV": {"r²SCAN+rVV10": -0.26}}, {"quantity": "reaction energy before anything leaves", "definition": "The energy of the path's end less that of the surface before the step.", "eV": {"r²SCAN+rVV10": 2.86, "HSE06-D3(BJ)": 2.92, "rev-vdW-DF2": 2.68, "RPBE": 2.58, "ωB97M-V": 2.94}, "agreement": "The slab's 4 methods with dispersion agree on the sign, and span 0.26 eV, or 9% of r²SCAN+rVV10's value. RPBE, without dispersion, has the same sign as r²SCAN+rVV10.", "zero_point_term_to_add_eV": {"r²SCAN+rVV10": -0.19}}, {"quantity": "desorption energy of what leaves", "definition": "The energy of the products apart less that of the path's end. It includes the surface's relaxation afterwards, and no barrier to it was searched for.", "eV": {"r²SCAN+rVV10": 0.08, "HSE06-D3(BJ)": 0.12, "rev-vdW-DF2": 0.08, "RPBE": -0.05, "ωB97M-V": 0.12}, "agreement": "The slab's 4 methods with dispersion agree on the sign, and span 0.04 eV. RPBE, without dispersion, has the opposite sign to r²SCAN+rVV10.", "zero_point_term_to_add_eV": {"r²SCAN+rVV10": -0.06}}], "rate_constants": {"about": "log₁₀ of rates in s⁻¹ over one saddle at one site, by harmonic transition-state theory. Each takes its method's energies, and r²SCAN+rVV10's quantum vibrations of the atoms that the zero-point terms cover, with those under 50 cm⁻¹ raised to that. The spread is that of the methods with dispersion. It isn't the whole error, since tunnelling, other paths, anharmonic motion and the other atoms' entropy are left out. None is given where a barrier is too low for the theory, or from a molecule that the method binds by under 3kT. They haven't been checked against measurements, and aren't rates of growth or etching.", "tables": [{"of": "From the surface before the step over the saddle.", "rates": [{"celsius": 1100, "log10_per_second": {"r²SCAN+rVV10": 1.5, "HSE06-D3(BJ)": 1.3, "rev-vdW-DF2": 1.9, "RPBE": 1.9, "ωB97M-V": 0.6}, "spread_in_decades": 1.3}, {"celsius": 1350, "log10_per_second": {"r²SCAN+rVV10": 3.4, "HSE06-D3(BJ)": 3.2, "rev-vdW-DF2": 3.7, "RPBE": 3.8, "ωB97M-V": 2.7}, "spread_in_decades": 1.0}, {"celsius": 1600, "log10_per_second": {"r²SCAN+rVV10": 4.8, "HSE06-D3(BJ)": 4.6, "rev-vdW-DF2": 5.0, "RPBE": 5.1, "ωB97M-V": 4.1}, "spread_in_decades": 0.9}]}]}, "states": {"about": "All of these are r²SCAN+rVV10's, unless a key names another method. An atom's number is its place in the cell, and a bonded neighbour is any atom within about 1.3 times the sum of the covalent radii, which at a saddle can be a mere contact. Energies count from the surface before the step, with any arriving gas far away. An imaginary wavenumber is from DFT's curvature along a direction that the optimiser's model gave, so its size is a lower limit. Stiff vibrations are the harmonic ones above 1300 cm⁻¹, of the atoms around the reacting bonds alone. A slab's gap and edges are those of the whole thin slab at its k-points, surface states and underside included, so they aren't the material's own. Those points omit Γ, so they can overstate even the slab's gap, and serve only to compare states. Where a molecule has no bound empty level, its LUMO is a state of its box. The dipole is the whole cell's, and is positive where its positive end is on top.", "in_order": [{"state": "the surface before the step", "is": "a minimum", "energy_eV": 0.0, "lengths_Å": {"H231–H232": 2.99, "Si19–H231": 1.5, "C2–H232": 1.1, "C2–H231": 2.74}, "stiff_vibrations_per_cm": [2128, 2137, 3008, 3008], "bonded_neighbours_Å": {"C2": "H232 1.10, Si18 1.87, Si19 1.87, Si22 1.88", "Si19": "H231 1.50, C3 1.87, C2 1.87, C47 1.88", "H231": "Si19 1.50", "H232": "C2 1.10"}, "bader_charges_e": {"C2": -2.19, "Si19": 2.88, "H231": -0.71, "H232": 0.01}, "gap_eV": {"r²SCAN+rVV10": 3.29, "HSE06-D3(BJ)": 3.9}, "band_edges_from_the_vacuum_eV": {"r²SCAN+rVV10": {"highest_filled": -4.54, "lowest_empty": -1.25}, "HSE06-D3(BJ)": {"highest_filled": -4.94, "lowest_empty": -1.04}}, "dipole_e_Å": 2.49}, {"state": "the path's start", "is": "a minimum", "energy_eV": 0.0, "lengths_Å": {"H231–H232": 3.0, "Si19–H231": 1.5, "C2–H232": 1.1, "C2–H231": 2.74}}, {"state": "the saddle", "is": "a saddle", "energy_eV": 3.41, "lengths_Å": {"H231–H232": 0.93, "Si19–H231": 1.77, "C2–H232": 1.73, "C2–H231": 2.5}, "angles_deg": {"Si19–H231–H232": 71, "C2–H232–H231": 138}, "imaginary_wavenumber_per_cm": 1024, "stiff_vibrations_per_cm": [1616, 2077, 2113, 3030], "bonded_neighbours_Å": {"C2": "Si19 1.78, Si18 1.82, Si22 1.84", "Si19": "H232 1.71, H231 1.77, C2 1.78, C3 1.83, C47 1.84", "H231": "H232 0.93, Si19 1.77", "H232": "H231 0.93, Si19 1.71"}, "bader_charges_e": {"C2": -2.71, "Si19": 2.88, "H231": -0.35, "H232": 0.15}, "gap_eV": {"r²SCAN+rVV10": 3.0, "HSE06-D3(BJ)": 3.6}, "dipole_e_Å": 2.37}, {"state": "the path's end", "is": "a minimum", "energy_eV": 2.86, "lengths_Å": {"H231–H232": 0.75, "Si19–H231": 3.07, "C2–H232": 3.25, "C2–H231": 3.78}, "stiff_vibrations_per_cm": [2112, 3046, 4347], "bonded_neighbours_Å": {"C2": "Si19 1.74, Si18 1.82, Si22 1.85", "Si19": "C2 1.74, C3 1.82, C47 1.83", "H231": "H232 0.75", "H232": "H231 0.75"}, "bader_charges_e": {"C2": -2.79, "Si19": 2.73, "H231": -0.01, "H232": 0.01}, "gap_eV": {"r²SCAN+rVV10": 2.28, "HSE06-D3(BJ)": 2.94}, "dipole_e_Å": 2.3}, {"state": "the surface after the step", "is": "a minimum", "stiff_vibrations_per_cm": [2123, 3048], "bonded_neighbours_Å": {"C2": "Si19 1.74, Si18 1.82, Si22 1.85", "Si19": "C2 1.74, C3 1.83, C47 1.83"}, "bader_charges_e": {"C2": -2.78, "Si19": 2.72}, "gap_eV": {"r²SCAN+rVV10": 2.13, "HSE06-D3(BJ)": 2.8}, "band_edges_from_the_vacuum_eV": {"r²SCAN+rVV10": {"highest_filled": -4.41, "lowest_empty": -2.27}, "HSE06-D3(BJ)": {"highest_filled": -4.8, "lowest_empty": -2.0}}, "dipole_e_Å": 2.28}, {"state": "the leaving gas", "is": "a molecule of H₂", "lengths_Å": {"H231–H232": 0.74}, "stiff_vibrations_per_cm": [4430], "bonded_neighbours_Å": {"H231": "H232 0.74", "H232": "H231 0.74"}, "bader_charges_e": {"H231": 0.0, "H232": 0.0}, "homo_lumo_gap_eV": {"r²SCAN+rVV10": 10.91, "HSE06-D3(BJ)": 11.48}}]}, "structures": {"about": "Positions in Å of the reacting groups and the atoms that hold them, with the vacuum along +z. The slab is periodic in its plane, so two bonded atoms may be printed a cell apart. The minima and saddles are r²SCAN+rVV10's.", "the path's start": "C2 4.61 9.74 13.12; C3 7.69 9.74 13.12; Si18 3.07 8.87 12.51; Si19 6.15 8.87 12.51; Si22 4.61 11.52 12.52; C47 6.15 8.87 10.63; H231 6.15 7.47 13.04; H232 4.61 9.74 14.22", "the saddle": "C2 4.61 9.74 13.14; C3 7.68 9.73 13.11; Si18 3.11 8.90 12.53; Si19 6.10 9.09 12.43; Si22 4.60 11.50 12.58; C47 6.16 8.86 10.61; H231 5.92 7.64 13.43; H232 5.35 8.30 13.74", "the path's end": "C2 4.60 9.72 13.15; C3 7.69 9.72 13.12; Si18 3.11 8.89 12.53; Si19 6.09 9.19 12.43; Si22 4.61 11.48 12.57; C47 6.16 8.87 10.62; H231 6.38 6.45 13.79; H232 5.78 6.83 14.03"}, "run_times": ["relaxations with the learned potential PET-MAD and D3(BJ) (232 atoms): 49 s on 8 vCPUs (AMD EPYC).", "search for the step's paths with the learned potential PET-MAD and D3(BJ) (232 atoms): 4,972 s on 16 vCPUs (AMD EPYC).", "r²SCAN+rVV10 relaxation in our DFT code, with the learned potential PET-MAD choosing the steps, 3 runs (230 to 232 atoms): 123 to 167 s each on 16 vCPUs (AMD EPYC).", "r²SCAN+rVV10 single point in our DFT code, with a search for lower electronic states, 7 runs (230 to 232 atoms): 175 to 375 s each on 16 vCPUs (AMD EPYC).", "r²SCAN+rVV10 search for saddles and their ends in our DFT code, with the learned potential PET-MAD choosing the steps (232 atoms): 3,167 s on 16 vCPUs (Intel Xeon).", "r²SCAN+rVV10 relaxation of a molecule in our DFT code, with the learned potential PET-MAD choosing the steps (2 atoms): 25 s on 8 vCPUs (AMD EPYC).", "r²SCAN+rVV10 single point of a molecule in our DFT code, with a search for lower electronic states (2 atoms): 28 s on 8 vCPUs (AMD EPYC).", "rev-vdW-DF2 single point of a molecule in our DFT code, with a search for lower electronic states (2 atoms): 16 s on 8 vCPUs (Intel Xeon).", "RPBE single point of a molecule in our DFT code, with a search for lower electronic states (2 atoms): 8 s on 8 vCPUs (AMD EPYC).", "HSE06-D3(BJ) single point of a molecule in our DFT code, with a search for lower electronic states (2 atoms): 17 s on 8 vCPUs (AMD EPYC).", "ωB97M-V single point of a molecule in our DFT code, with a search for lower electronic states (2 atoms): 42 s on 8 vCPUs (AMD EPYC).", "rev-vdW-DF2 single point in our DFT code, with a search for lower electronic states (232 atoms): 133 s on 16 vCPUs (AMD EPYC).", "RPBE single point in our DFT code, with a search for lower electronic states (232 atoms): 93 s on 16 vCPUs (AMD EPYC).", "HSE06-D3(BJ) single point in our DFT code, with a search for lower electronic states (232 atoms): 27 s on one H200.", "ωB97M-V single point in our DFT code, with a search for lower electronic states (232 atoms): 81 s on one H200.", "rev-vdW-DF2 single points on 3 structures in our DFT code, with a search for lower electronic states (232 atoms): 351 s on 16 vCPUs (AMD EPYC).", "RPBE single points on 3 structures in our DFT code, with a search for lower electronic states (232 atoms): 300 s on 16 vCPUs (AMD EPYC).", "HSE06-D3(BJ) single points on 3 structures in our DFT code, with a search for lower electronic states (232 atoms): 88 s on one H200.", "ωB97M-V single points on 3 structures in our DFT code, with a search for lower electronic states (232 atoms): 245 s on one H200.", "r²SCAN+rVV10 force constants by finite differences in our DFT code, 4 runs (230 to 232 atoms): 729 to 2,174 s each on 16 vCPUs (AMD EPYC, Intel Xeon).", "r²SCAN+rVV10 force constants by finite differences in our DFT code (2 atoms): 40 s on 8 vCPUs (AMD EPYC)."]}